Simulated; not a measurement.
{"formula": "AlSiAsS", "space_group": "P3m1", "property": "second-order optical susceptibility", "method": {"name": "r²SCAN perturbation theory to third order, for the electrons at low frequency with the ions held, on the structure from r²SCAN+rVV10", "program": "The DFT code, with our own scripts for the figures over directions", "known_error": "In our tests on CdTe, ZnGeP₂, GaAs and ZnO, whose gaps in r²SCAN are under 1.5 eV, the largest entries were 1.2, 1.2, 1.35 and 3.2 times those measured with infrared light (ZnO's by Zu et al., arXiv:2304.14532), and a smaller entry was far rougher."}, "notes": ["The response has local fields but no excitons, and keeps r²SCAN's own gap, which is about 1.8 eV on its k-mesh, though a mesh can miss the band edges.", "d is half of χ⁽²⁾, in Voigt's notation with x along a and z along c. Symmetry, and Kleinman's at low frequency, gives the entries that aren't listed, and all change sign in the inverted crystal.", "A powder's d is Kurtz and Perry's root mean square over orientations, which ignores phase matching. The largest d is a size, without its sign.", "The remaining notes are on the crystal's structure and ground state.", "The gap in r²SCAN+rVV10 is typically 20 to 30% too narrow, by our tests."], "structure": {"cell": {"a": 3.641, "c": 7.882}, "sites": [["Al", "1a", 0, 0, 0], ["Si", "1a", 0, 0, 0.3082], ["As", "1b", "1/3", "2/3", 0.4474], ["S", "1c", "2/3", "1/3", 0.8759]], "relaxed_in": "r²SCAN+rVV10", "starting_structure": "a calculated one from the Alexandria database"}, "values": {"powder_d_pm_per_V": 13.4, "largest_d_with_pump_and_harmonic_polarised_alike_pm_per_V": 18.9, "light_polarised_for_that_d": "at θ = 71° from z and φ = −30° from x", "d_pm_per_V": {"d33": -15.9, "d22": 14.3, "d31": 8.53}, "refractive_indices_for_light_polarised": {"across c": 2.836, "along c": 2.268}, "miller_ratio_pm_per_V": 0.06}, "ground_state": {"method": "r²SCAN+rVV10", "program": "dft", "energy_above_hull_meV_per_atom": 102, "magnetic_order": "none"}, "notes_on_the_results": {"notes": ["Miller's ratio is the powder's d over the cube of the mean linear susceptibility. The run bounds its own numerical error at 0.01 pm/V in an entry of d."]}, "run_times": {"this_property": ["r²SCAN DFPT Raman tensors and χ⁽²⁾ with their ground state (4 atoms, 147 k-points, 605-point k-mesh for the density and further k-points of its own for the field's response): 70 s on 16 vCPUs (Intel Xeon)."]}}